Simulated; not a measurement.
{"series": "Core levels after adsorption of Hf(OtBu)4 on the metals, nitrides and oxides that meet in selective deposition", "what_changes": "the surface", "about": "These values are gathered from the members' own records, and the series may have further members that aren't given here. A pair of members is compared in the methods that have both. The methods disagree on it if two put it in opposite orders, each by more than any stated margin, and it's otherwise too close to tell if one is within that margin. Signs are counted likewise. A percentage is null where the mean size is within the margin. Agreement between methods doesn't show that they're right.", "quantities": [{"quantity": "Hf 4f7/2 binding energy from the Fermi level, in eV", "methods_and_checks": ["Plane-wave PAW DFT in VASP 6.6.1, as the difference of total energies with and without a core hole, corrected on a surface for the hole's periodic images. Each functional takes the same structure, which r²SCAN+rVV10 in our DFT code relaxed, mostly from a learned potential's proposal. Each element's binding energies are tied to one measured line, so the functionals' agreement on their size shows little, and it's their changes between members that test them. The runs have a frozen core, and on our test molecules r²SCAN's 2p shifts of Al, Si, P and S were on average 6 to 7% larger than all-electron PySCF's, by up to 0.6 eV, and some metals' were off by as large a share or more. A small shift whose initial- and final-state parts nearly cancel can be off by a larger one. A member with unlike atoms of an element gives the sort that its note names. Unless the quantity names an element, that atom can be of another element from one member to the next, as the one that binds comes first. Outside metals each face has its own zero, its vacuum level, so a change of binding energy between faces includes that of their potentials, and spectra wouldn't show it as it stands. Members can differ in their site and coverage, and their own records have the known errors."], "members": [{"member": "bare Cu(111)", "note": "4f7/2 of Hf in Hf(OtBu)4, bonded to 4 O, and to 2 Cu of the surface; its sort is unchecked against measurements", "r²SCAN": 15.98, "RPBE": 15.83, "PBEsol": 15.68}, {"member": "bare Ru(0001)", "note": "4f7/2 of Hf in Hf(OtBu)4, bonded to 4 O, and to Ru of the surface; its sort is unchecked against measurements", "r²SCAN": 15.33, "RPBE": 15.23, "PBEsol": 15.12}, {"member": "Ru(0001), with a quarter layer of O in hcp hollows (2×2)", "note": "4f7/2 of Hf in Hf(OtBu)4, bonded to 4 O, and to O of the surface; its own record has a doubt; its sort is unchecked against measurements", "r²SCAN": 15.79, "RPBE": 15.64, "PBEsol": 15.49}, {"member": "bare Mo(110)", "note": "4f7/2 of Hf in Hf(OtBu)4, bonded to 4 O, and to Mo of the surface; its sort is unchecked against measurements", "r²SCAN": 15.14, "RPBE": 15.06, "PBEsol": 14.97}], "agreement": {"margin": 0.1, "all methods": {"on_each_member's_sign": {"agree": 4, "disagree": 0}, "on_each_pair's_order": {"agree": 6, "disagree": 0}}, "RPBE against r²SCAN": {"on_each_member's_sign": {"agree": 4, "disagree": 0}, "on_each_pair's_order": {"agree": 6, "disagree": 0}, "mean_difference": -0.12, "mean_absolute_difference_as_percent_of_the_mean_size": 0.8, "mean_absolute_difference_in_changes_between_members_as_percent_of_their_mean_size": 8.7}, "PBEsol against r²SCAN": {"on_each_member's_sign": {"agree": 4, "disagree": 0}, "on_each_pair's_order": {"agree": 6, "disagree": 0}, "mean_difference": -0.245, "mean_absolute_difference_as_percent_of_the_mean_size": 1.6, "mean_absolute_difference_in_changes_between_members_as_percent_of_their_mean_size": 16.1}}}, {"quantity": "shift from free Hf(OtBu)4's Hf bonded to 4 O, in eV", "methods_and_checks": ["Plane-wave PAW DFT in VASP 6.6.1, as the difference of total energies with and without a core hole, corrected on a surface for the hole's periodic images. Each functional takes the same structure, which r²SCAN+rVV10 in our DFT code relaxed, mostly from a learned potential's proposal. Each element's binding energies are tied to one measured line, so the functionals' agreement on their size shows little, and it's their changes between members that test them. The runs have a frozen core, and on our test molecules r²SCAN's 2p shifts of Al, Si, P and S were on average 6 to 7% larger than all-electron PySCF's, by up to 0.6 eV, and some metals' were off by as large a share or more. A small shift whose initial- and final-state parts nearly cancel can be off by a larger one. A member with unlike atoms of an element gives the sort that its note names. Unless the quantity names an element, that atom can be of another element from one member to the next, as the one that binds comes first. Outside metals each face has its own zero, its vacuum level, so a change of binding energy between faces includes that of their potentials, and spectra wouldn't show it as it stands. Members can differ in their site and coverage, and their own records have the known errors."], "members": [{"member": "bare Cu(111)", "note": "4f7/2 of Hf in Hf(OtBu)4, bonded to 4 O, and to 2 Cu of the surface; counted from free Hf(OtBu)4's Hf bonded to 4 O; its sort is unchecked against measurements", "r²SCAN": -0.25, "RPBE": -0.34, "PBEsol": -0.16}, {"member": "bare Ru(0001)", "note": "4f7/2 of Hf in Hf(OtBu)4, bonded to 4 O, and to Ru of the surface; counted from free Hf(OtBu)4's Hf bonded to 4 O; its sort is unchecked against measurements", "r²SCAN": -0.69, "RPBE": -0.69, "PBEsol": -0.48}, {"member": "Ru(0001), with a quarter layer of O in hcp hollows (2×2)", "note": "4f7/2 of Hf in Hf(OtBu)4, bonded to 4 O, and to O of the surface; counted from free Hf(OtBu)4's Hf bonded to 4 O; its own record has a doubt; its sort is unchecked against measurements", "r²SCAN": -0.08, "RPBE": -0.12, "PBEsol": 0.02}, {"member": "bare Mo(110)", "note": "4f7/2 of Hf in Hf(OtBu)4, bonded to 4 O, and to Mo of the surface; counted from free Hf(OtBu)4's Hf bonded to 4 O; its sort is unchecked against measurements", "r²SCAN": -1.3, "RPBE": -1.28, "PBEsol": -1.06}, {"member": "β-Si₃N₄(0001) with 6.0 NH₂ and 6.0 NH per nm²", "note": "4f7/2 of Hf in Hf(OtBu)4 (which has no bond to the surface), bonded to 4 O; counted from free Hf(OtBu)4's Hf bonded to 4 O; its sort is unchecked against measurements", "r²SCAN": -0.36, "HSE06": -0.35, "PBEsol": -0.38}, {"member": "hydroxylated α-Al₂O₃(0001), with 15.3 bridging OH per nm²", "note": "4f7/2 of Hf in Hf(OtBu)4, bonded to 4 O, and to O of the surface; counted from free Hf(OtBu)4's Hf bonded to 4 O; its sort is unchecked against measurements", "r²SCAN": -0.49, "HSE06": -0.47, "PBEsol": -0.54}, {"member": "hydroxylated monoclinic HfO₂(-111), with 2.3 terminal OH and 2.3 bridging OH per nm²", "note": "4f7/2 of Hf in Hf(OtBu)4, bonded to 4 O, and to 2 O of the surface; counted from free Hf(OtBu)4's Hf bonded to 4 O; its sort is unchecked against measurements", "r²SCAN": 0.29, "HSE06": 0.29, "PBEsol": 0.23}], "agreement": {"margin": 0.1, "all methods": {"on_each_member's_sign": {"agree": 6, "disagree": 0, "too_close_to_tell": 1}, "on_each_pair's_order": {"agree": 19, "disagree": 0, "too_close_to_tell": 2}}, "PBEsol against r²SCAN": {"on_each_member's_sign": {"agree": 6, "disagree": 0, "too_close_to_tell": 1}, "on_each_pair's_order": {"agree": 19, "disagree": 0, "too_close_to_tell": 2}, "mean_difference": 0.0729, "mean_absolute_difference_as_percent_of_the_mean_size": 22.3, "mean_absolute_difference_in_changes_between_members_as_percent_of_their_mean_size": 24.7}, "RPBE against r²SCAN": {"on_each_member's_sign": {"agree": 3, "disagree": 0, "too_close_to_tell": 1}, "on_each_pair's_order": {"agree": 6, "disagree": 0}, "mean_difference": -0.0275, "mean_absolute_difference_as_percent_of_the_mean_size": 6.5, "mean_absolute_difference_in_changes_between_members_as_percent_of_their_mean_size": 9.0}, "HSE06 against r²SCAN": {"on_each_member's_sign": {"agree": 3, "disagree": 0}, "on_each_pair's_order": {"agree": 3, "disagree": 0}, "mean_difference": 0.01, "mean_absolute_difference_as_percent_of_the_mean_size": 2.6, "mean_absolute_difference_in_changes_between_members_as_percent_of_their_mean_size": 2.6}}}, {"quantity": "O 1s binding energy from the Fermi level, in eV", "methods_and_checks": ["Plane-wave PAW DFT in VASP 6.6.1, as the difference of total energies with and without a core hole, corrected on a surface for the hole's periodic images. Each functional takes the same structure, which r²SCAN+rVV10 in our DFT code relaxed, mostly from a learned potential's proposal. Each element's binding energies are tied to one measured line, so the functionals' agreement on their size shows little, and it's their changes between members that test them. The runs have a frozen core, and on our test molecules r²SCAN's 2p shifts of Al, Si, P and S were on average 6 to 7% larger than all-electron PySCF's, by up to 0.6 eV, and some metals' were off by as large a share or more. A small shift whose initial- and final-state parts nearly cancel can be off by a larger one. A member with unlike atoms of an element gives the sort that its note names. Unless the quantity names an element, that atom can be of another element from one member to the next, as the one that binds comes first. Outside metals each face has its own zero, its vacuum level, so a change of binding energy between faces includes that of their potentials, and spectra wouldn't show it as it stands. Members can differ in their site and coverage, and their own records have the known errors."], "members": [{"member": "bare Cu(111)", "note": "1s of O in Hf(OtBu)4, bonded to C and Hf, and to Cu of the surface; its sort is unchecked against measurements", "r²SCAN": 530.66, "RPBE": 530.66, "PBEsol": 530.78}, {"member": "bare Ru(0001)", "note": "1s of O in Hf(OtBu)4, bonded to C and Hf, and to Ru of the surface; its sort is unchecked against measurements", "r²SCAN": 530.89, "RPBE": 530.86, "PBEsol": 531.02}, {"member": "Ru(0001), with a quarter layer of O in hcp hollows (2×2)", "note": "1s of O in Hf(OtBu)4, bonded to C and Hf, and to Ru of the surface; its own record has a doubt; its sort is unchecked against measurements", "r²SCAN": 530.28, "RPBE": 530.29, "PBEsol": 530.45}, {"member": "bare Mo(110)", "note": "1s of O in Hf(OtBu)4, bonded to C and Hf, and to Mo of the surface; its sort is unchecked against measurements", "r²SCAN": 531.28, "RPBE": 531.25, "PBEsol": 531.41}], "agreement": {"margin": 0.1, "all methods": {"on_each_member's_sign": {"agree": 4, "disagree": 0}, "on_each_pair's_order": {"agree": 6, "disagree": 0}}, "RPBE against r²SCAN": {"on_each_member's_sign": {"agree": 4, "disagree": 0}, "on_each_pair's_order": {"agree": 6, "disagree": 0}, "mean_difference": -0.0125, "mean_absolute_difference_as_percent_of_the_mean_size": 0.0, "mean_absolute_difference_in_changes_between_members_as_percent_of_their_mean_size": 4.6}, "PBEsol against r²SCAN": {"on_each_member's_sign": {"agree": 4, "disagree": 0}, "on_each_pair's_order": {"agree": 6, "disagree": 0}, "mean_difference": 0.138, "mean_absolute_difference_as_percent_of_the_mean_size": 0.0, "mean_absolute_difference_in_changes_between_members_as_percent_of_their_mean_size": 4.6}}}, {"quantity": "shift from free Hf(OtBu)4's O bonded to C and Hf, in eV", "methods_and_checks": ["Plane-wave PAW DFT in VASP 6.6.1, as the difference of total energies with and without a core hole, corrected on a surface for the hole's periodic images. Each functional takes the same structure, which r²SCAN+rVV10 in our DFT code relaxed, mostly from a learned potential's proposal. Each element's binding energies are tied to one measured line, so the functionals' agreement on their size shows little, and it's their changes between members that test them. The runs have a frozen core, and on our test molecules r²SCAN's 2p shifts of Al, Si, P and S were on average 6 to 7% larger than all-electron PySCF's, by up to 0.6 eV, and some metals' were off by as large a share or more. A small shift whose initial- and final-state parts nearly cancel can be off by a larger one. A member with unlike atoms of an element gives the sort that its note names. Unless the quantity names an element, that atom can be of another element from one member to the next, as the one that binds comes first. Outside metals each face has its own zero, its vacuum level, so a change of binding energy between faces includes that of their potentials, and spectra wouldn't show it as it stands. Members can differ in their site and coverage, and their own records have the known errors."], "members": [{"member": "bare Cu(111)", "note": "1s of O in Hf(OtBu)4, bonded to C and Hf, and to Cu of the surface; counted from free Hf(OtBu)4's O bonded to C and Hf; its sort is unchecked against measurements", "r²SCAN": -0.7, "RPBE": -0.8, "PBEsol": -0.63}, {"member": "bare Ru(0001)", "note": "1s of O in Hf(OtBu)4, bonded to C and Hf, and to Ru of the surface; counted from free Hf(OtBu)4's O bonded to C and Hf; its sort is unchecked against measurements", "r²SCAN": -0.3, "RPBE": -0.36, "PBEsol": -0.16}, {"member": "Ru(0001), with a quarter layer of O in hcp hollows (2×2)", "note": "1s of O in Hf(OtBu)4, bonded to C and Hf, and to Ru of the surface; counted from free Hf(OtBu)4's O bonded to C and Hf; its own record has a doubt; its sort is unchecked against measurements", "r²SCAN": -0.72, "RPBE": -0.76, "PBEsol": -0.58}, {"member": "bare Mo(110)", "note": "1s of O in Hf(OtBu)4, bonded to C and Hf, and to Mo of the surface; counted from free Hf(OtBu)4's O bonded to C and Hf; its sort is unchecked against measurements", "r²SCAN": -0.31, "RPBE": -0.38, "PBEsol": -0.2}, {"member": "β-Si₃N₄(0001) with 6.0 NH₂ and 6.0 NH per nm²", "note": "1s of O in Hf(OtBu)4 (which has no bond to the surface), bonded to C and Hf; the mean of 3 at -0.58 and 1 at -0.10 in r²SCAN; counted from free Hf(OtBu)4's O bonded to C and Hf; its sort is unchecked against measurements", "r²SCAN": -0.46, "HSE06": -0.45, "PBEsol": -0.48}, {"member": "hydroxylated α-Al₂O₃(0001), with 15.3 bridging OH per nm²", "note": "1s of O in Hf(OtBu)4, bonded to C and Hf; counted from free Hf(OtBu)4's O bonded to C and Hf; its sort is unchecked against measurements", "r²SCAN": -1.51, "HSE06": -1.54, "PBEsol": -1.47}, {"member": "hydroxylated monoclinic HfO₂(-111), with 2.3 terminal OH and 2.3 bridging OH per nm²", "note": "1s of O in Hf(OtBu)4, bonded to C and Hf, and to Hf of the surface; counted from free Hf(OtBu)4's O bonded to C and Hf; its sort is unchecked against measurements", "r²SCAN": -0.19, "HSE06": -0.18, "PBEsol": -0.22}], "agreement": {"margin": 0.1, "all methods": {"on_each_member's_sign": {"agree": 7, "disagree": 0}, "on_each_pair's_order": {"agree": 16, "disagree": 0, "too_close_to_tell": 5}}, "PBEsol against r²SCAN": {"on_each_member's_sign": {"agree": 7, "disagree": 0}, "on_each_pair's_order": {"agree": 16, "disagree": 0, "too_close_to_tell": 5}, "mean_difference": 0.0643, "mean_absolute_difference_as_percent_of_the_mean_size": 13.1, "mean_absolute_difference_in_changes_between_members_as_percent_of_their_mean_size": 17.3}, "RPBE against r²SCAN": {"on_each_member's_sign": {"agree": 4, "disagree": 0}, "on_each_pair's_order": {"agree": 4, "disagree": 0, "too_close_to_tell": 2}, "mean_difference": -0.0675, "mean_absolute_difference_as_percent_of_the_mean_size": 13.3, "mean_absolute_difference_in_changes_between_members_as_percent_of_their_mean_size": 11.5}, "HSE06 against r²SCAN": {"on_each_member's_sign": {"agree": 3, "disagree": 0}, "on_each_pair's_order": {"agree": 3, "disagree": 0}, "mean_difference": -0.00333, "mean_absolute_difference_as_percent_of_the_mean_size": 2.3, "mean_absolute_difference_in_changes_between_members_as_percent_of_their_mean_size": 3.0}}}, {"quantity": "C 1s binding energy from the Fermi level, in eV", "methods_and_checks": ["Plane-wave PAW DFT in VASP 6.6.1, as the difference of total energies with and without a core hole, corrected on a surface for the hole's periodic images. Each functional takes the same structure, which r²SCAN+rVV10 in our DFT code relaxed, mostly from a learned potential's proposal. Each element's binding energies are tied to one measured line, so the functionals' agreement on their size shows little, and it's their changes between members that test them. The runs have a frozen core, and on our test molecules r²SCAN's 2p shifts of Al, Si, P and S were on average 6 to 7% larger than all-electron PySCF's, by up to 0.6 eV, and some metals' were off by as large a share or more. A small shift whose initial- and final-state parts nearly cancel can be off by a larger one. A member with unlike atoms of an element gives the sort that its note names. Unless the quantity names an element, that atom can be of another element from one member to the next, as the one that binds comes first. Outside metals each face has its own zero, its vacuum level, so a change of binding energy between faces includes that of their potentials, and spectra wouldn't show it as it stands. Members can differ in their site and coverage, and their own records have the known errors."], "members": [{"member": "bare Cu(111)", "note": "1s of C in Hf(OtBu)4, bonded to O and 3 C; its own record has a doubt; its sort is unchecked against measurements", "r²SCAN": 286.71, "RPBE": 286.71, "PBEsol": 286.72}, {"member": "bare Ru(0001)", "note": "1s of C in Hf(OtBu)4, bonded to O and 3 C; its sort is unchecked against measurements", "r²SCAN": 286.51, "RPBE": 286.45, "PBEsol": 286.5}, {"member": "Ru(0001), with a quarter layer of O in hcp hollows (2×2)", "note": "1s of C in Hf(OtBu)4, bonded to O and 3 C; its own record has a doubt; its sort is unchecked against measurements", "r²SCAN": 286.19, "RPBE": 286.2, "PBEsol": 286.23}, {"member": "bare Mo(110)", "note": "1s of C in Hf(OtBu)4, bonded to O and 3 C; the mean of 1 at 286.92 and 3 at 286.85 in r²SCAN; its own record has a doubt; its sort is unchecked against measurements. With a hole in every cell the work function is under 2 eV, so the species probably draws too many electrons.", "r²SCAN": 286.87, "RPBE": 286.8, "PBEsol": 286.85}], "agreement": {"margin": 0.1, "all methods": {"on_each_member's_sign": {"agree": 4, "disagree": 0}, "on_each_pair's_order": {"agree": 5, "disagree": 0, "too_close_to_tell": 1}}, "RPBE against r²SCAN": {"on_each_member's_sign": {"agree": 4, "disagree": 0}, "on_each_pair's_order": {"agree": 5, "disagree": 0, "too_close_to_tell": 1}, "mean_difference": -0.03, "mean_absolute_difference_as_percent_of_the_mean_size": 0.0, "mean_absolute_difference_in_changes_between_members_as_percent_of_their_mean_size": 13.4}, "PBEsol against r²SCAN": {"on_each_member's_sign": {"agree": 4, "disagree": 0}, "on_each_pair's_order": {"agree": 6, "disagree": 0}, "mean_difference": 0.005, "mean_absolute_difference_as_percent_of_the_mean_size": 0.0, "mean_absolute_difference_in_changes_between_members_as_percent_of_their_mean_size": 8.9}}}, {"quantity": "shift from free Hf(OtBu)4's C bonded to O and 3 C, in eV", "methods_and_checks": ["Plane-wave PAW DFT in VASP 6.6.1, as the difference of total energies with and without a core hole, corrected on a surface for the hole's periodic images. Each functional takes the same structure, which r²SCAN+rVV10 in our DFT code relaxed, mostly from a learned potential's proposal. Each element's binding energies are tied to one measured line, so the functionals' agreement on their size shows little, and it's their changes between members that test them. The runs have a frozen core, and on our test molecules r²SCAN's 2p shifts of Al, Si, P and S were on average 6 to 7% larger than all-electron PySCF's, by up to 0.6 eV, and some metals' were off by as large a share or more. A small shift whose initial- and final-state parts nearly cancel can be off by a larger one. A member with unlike atoms of an element gives the sort that its note names. Unless the quantity names an element, that atom can be of another element from one member to the next, as the one that binds comes first. Outside metals each face has its own zero, its vacuum level, so a change of binding energy between faces includes that of their potentials, and spectra wouldn't show it as it stands. Members can differ in their site and coverage, and their own records have the known errors."], "members": [{"member": "bare Cu(111)", "note": "1s of C in Hf(OtBu)4, bonded to O and 3 C; counted from free Hf(OtBu)4's C bonded to O and 3 C; its own record has a doubt; its sort is unchecked against measurements", "r²SCAN": -0.2, "RPBE": -0.33, "PBEsol": -0.21}, {"member": "bare Ru(0001)", "note": "1s of C in Hf(OtBu)4, bonded to O and 3 C; counted from free Hf(OtBu)4's C bonded to O and 3 C; its sort is unchecked against measurements", "r²SCAN": -0.21, "RPBE": -0.33, "PBEsol": -0.17}, {"member": "Ru(0001), with a quarter layer of O in hcp hollows (2×2)", "note": "1s of C in Hf(OtBu)4, bonded to O and 3 C; counted from free Hf(OtBu)4's C bonded to O and 3 C; its own record has a doubt; its sort is unchecked against measurements", "r²SCAN": -0.36, "RPBE": -0.43, "PBEsol": -0.31}, {"member": "bare Mo(110)", "note": "1s of C in Hf(OtBu)4, bonded to O and 3 C; the mean of 1 at -0.21 and 3 at -0.28 in r²SCAN; counted from free Hf(OtBu)4's C bonded to O and 3 C; its own record has a doubt; its sort is unchecked against measurements. With a hole in every cell the work function is under 2 eV, so the species probably draws too many electrons.", "r²SCAN": -0.26, "RPBE": -0.41, "PBEsol": -0.26}, {"member": "β-Si₃N₄(0001) with 6.0 NH₂ and 6.0 NH per nm²", "note": "1s of C in Hf(OtBu)4 (which has no bond to the surface), bonded to O and 3 C; the mean of 3 at -0.67 and 1 at -0.08 in r²SCAN; counted from free Hf(OtBu)4's C bonded to O and 3 C; its sort is unchecked against measurements", "r²SCAN": -0.53, "HSE06": -0.53, "PBEsol": -0.57}, {"member": "hydroxylated α-Al₂O₃(0001), with 15.3 bridging OH per nm²", "note": "1s of C in Hf(OtBu)4, bonded to O and 3 C; counted from free Hf(OtBu)4's C bonded to O and 3 C; its sort is unchecked against measurements", "r²SCAN": -1.34, "HSE06": -1.39, "PBEsol": -1.35}, {"member": "hydroxylated monoclinic HfO₂(-111), with 2.3 terminal OH and 2.3 bridging OH per nm²", "note": "1s of C in Hf(OtBu)4, bonded to O and 3 C; counted from free Hf(OtBu)4's C bonded to O and 3 C; its sort is unchecked against measurements", "r²SCAN": -0.34, "HSE06": -0.34, "PBEsol": -0.38}], "agreement": {"margin": 0.1, "all methods": {"on_each_member's_sign": {"agree": 7, "disagree": 0}, "on_each_pair's_order": {"agree": 13, "disagree": 0, "too_close_to_tell": 8}}, "PBEsol against r²SCAN": {"on_each_member's_sign": {"agree": 7, "disagree": 0}, "on_each_pair's_order": {"agree": 14, "disagree": 0, "too_close_to_tell": 7}, "mean_difference": -0.00143, "mean_absolute_difference_as_percent_of_the_mean_size": 5.9, "mean_absolute_difference_in_changes_between_members_as_percent_of_their_mean_size": 10.6}, "RPBE against r²SCAN": {"on_each_member's_sign": {"agree": 4, "disagree": 0}, "on_each_pair's_order": {"agree": 0, "disagree": 0, "too_close_to_tell": 6}, "mean_difference": -0.117, "mean_absolute_difference_as_percent_of_the_mean_size": 45.6, "mean_absolute_difference_in_changes_between_members_as_percent_of_their_mean_size": null}, "HSE06 against r²SCAN": {"on_each_member's_sign": {"agree": 3, "disagree": 0}, "on_each_pair's_order": {"agree": 3, "disagree": 0}, "mean_difference": -0.0167, "mean_absolute_difference_as_percent_of_the_mean_size": 2.3, "mean_absolute_difference_in_changes_between_members_as_percent_of_their_mean_size": 5.0}}}, {"quantity": "shift from free Hf(OtBu)4's C bonded to 3 H and C, in eV", "methods_and_checks": ["Plane-wave PAW DFT in VASP 6.6.1, as the difference of total energies with and without a core hole, corrected on a surface for the hole's periodic images. Each functional takes the same structure, which r²SCAN+rVV10 in our DFT code relaxed, mostly from a learned potential's proposal. Each element's binding energies are tied to one measured line, so the functionals' agreement on their size shows little, and it's their changes between members that test them. The runs have a frozen core, and on our test molecules r²SCAN's 2p shifts of Al, Si, P and S were on average 6 to 7% larger than all-electron PySCF's, by up to 0.6 eV, and some metals' were off by as large a share or more. A small shift whose initial- and final-state parts nearly cancel can be off by a larger one. A member with unlike atoms of an element gives the sort that its note names. Unless the quantity names an element, that atom can be of another element from one member to the next, as the one that binds comes first. Outside metals each face has its own zero, its vacuum level, so a change of binding energy between faces includes that of their potentials, and spectra wouldn't show it as it stands. Members can differ in their site and coverage, and their own records have the known errors."], "members": [{"member": "bare Cu(111)", "note": "1s of C in Hf(OtBu)4, bonded to 3 H and C; counted from free Hf(OtBu)4's C bonded to 3 H and C; its own record has a doubt; its sort is unchecked against measurements", "r²SCAN": -0.43, "RPBE": -0.59, "PBEsol": -0.45}, {"member": "bare Ru(0001)", "note": "1s of C in Hf(OtBu)4, bonded to 3 H and C; counted from free Hf(OtBu)4's C bonded to 3 H and C; its sort is unchecked against measurements", "r²SCAN": -0.57, "RPBE": -0.72, "PBEsol": -0.56}, {"member": "Ru(0001), with a quarter layer of O in hcp hollows (2×2)", "note": "1s of C in Hf(OtBu)4, bonded to 3 H and C; counted from free Hf(OtBu)4's C bonded to 3 H and C; its own record has a doubt; its sort is unchecked against measurements", "r²SCAN": -0.18, "RPBE": -0.23, "PBEsol": -0.13}, {"member": "bare Mo(110)", "note": "1s of C in Hf(OtBu)4, bonded to 3 H and C; counted from free Hf(OtBu)4's C bonded to 3 H and C; its sort is unchecked against measurements", "r²SCAN": -0.51, "RPBE": -0.68, "PBEsol": -0.52}, {"member": "β-Si₃N₄(0001) with 6.0 NH₂ and 6.0 NH per nm²", "note": "1s of C in Hf(OtBu)4 (which has no bond to the surface), bonded to 3 H and C; counted from free Hf(OtBu)4's C bonded to 3 H and C; its sort is unchecked against measurements", "r²SCAN": -0.7, "HSE06": -0.69, "PBEsol": -0.76}, {"member": "hydroxylated α-Al₂O₃(0001), with 15.3 bridging OH per nm²", "note": "1s of C in Hf(OtBu)4, bonded to 3 H and C; counted from free Hf(OtBu)4's C bonded to 3 H and C; its sort is unchecked against measurements", "r²SCAN": -1.4, "HSE06": -1.41, "PBEsol": -1.41}, {"member": "hydroxylated monoclinic HfO₂(-111), with 2.3 terminal OH and 2.3 bridging OH per nm²", "note": "1s of C in Hf(OtBu)4, bonded to 3 H and C; counted from free Hf(OtBu)4's C bonded to 3 H and C; its sort is unchecked against measurements", "r²SCAN": -0.59, "HSE06": -0.59, "PBEsol": -0.63}], "agreement": {"margin": 0.1, "all methods": {"on_each_member's_sign": {"agree": 7, "disagree": 0}, "on_each_pair's_order": {"agree": 16, "disagree": 0, "too_close_to_tell": 5}}, "PBEsol against r²SCAN": {"on_each_member's_sign": {"agree": 7, "disagree": 0}, "on_each_pair's_order": {"agree": 17, "disagree": 0, "too_close_to_tell": 4}, "mean_difference": -0.0114, "mean_absolute_difference_as_percent_of_the_mean_size": 4.6, "mean_absolute_difference_in_changes_between_members_as_percent_of_their_mean_size": 10.3}, "RPBE against r²SCAN": {"on_each_member's_sign": {"agree": 4, "disagree": 0}, "on_each_pair's_order": {"agree": 4, "disagree": 0, "too_close_to_tell": 2}, "mean_difference": -0.133, "mean_absolute_difference_as_percent_of_the_mean_size": 31.4, "mean_absolute_difference_in_changes_between_members_as_percent_of_their_mean_size": 29.6}, "HSE06 against r²SCAN": {"on_each_member's_sign": {"agree": 3, "disagree": 0}, "on_each_pair's_order": {"agree": 2, "disagree": 0, "too_close_to_tell": 1}, "mean_difference": 0.0, "mean_absolute_difference_as_percent_of_the_mean_size": 0.7, "mean_absolute_difference_in_changes_between_members_as_percent_of_their_mean_size": 2.5}}}, {"quantity": "shift from the substrate's own line, of a surface atom that the species has changed, in eV", "methods_and_checks": ["Plane-wave PAW DFT in VASP 6.6.1, as the difference of total energies with and without a core hole, corrected on a surface for the hole's periodic images. Each functional takes the same structure, which r²SCAN+rVV10 in our DFT code relaxed, mostly from a learned potential's proposal. Each element's binding energies are tied to one measured line, so the functionals' agreement on their size shows little, and it's their changes between members that test them. The runs have a frozen core, and on our test molecules r²SCAN's 2p shifts of Al, Si, P and S were on average 6 to 7% larger than all-electron PySCF's, by up to 0.6 eV, and some metals' were off by as large a share or more. A small shift whose initial- and final-state parts nearly cancel can be off by a larger one. A member with unlike atoms of an element gives the sort that its note names. Unless the quantity names an element, that atom can be of another element from one member to the next, as the one that binds comes first. Outside metals each face has its own zero, its vacuum level, so a change of binding energy between faces includes that of their potentials, and spectra wouldn't show it as it stands. Members can differ in their site and coverage, and their own records have the known errors."], "members": [{"member": "bare Cu(111)", "note": "2p3/2 of surface Cu bonded to 9 Cu, and to O of the species; its sort is unchecked against measurements", "r²SCAN": -0.42, "RPBE": -0.42, "PBEsol": -0.41}, {"member": "bare Ru(0001)", "note": "3d5/2 of surface Ru bonded to 9 Ru, and to O of the species; its sort is unchecked against measurements", "r²SCAN": -0.17, "RPBE": -0.17, "PBEsol": -0.13}, {"member": "Ru(0001), with a quarter layer of O in hcp hollows (2×2)", "note": "3d5/2 of surface Ru bonded to 9 Ru, and to O of the species; its own record has a doubt; its sort is unchecked against measurements", "r²SCAN": -0.36, "RPBE": -0.34, "PBEsol": -0.3}, {"member": "bare Mo(110)", "note": "3d5/2 of surface Mo bonded to 10 Mo, and to O of the species; its sort is unchecked against measurements", "r²SCAN": 0.06, "RPBE": 0.02, "PBEsol": 0.03}, {"member": "hydroxylated α-Al₂O₃(0001), with 15.3 bridging OH per nm²", "note": "1s of surface O bonded to H and Al, and to Hf of the species; its sort is unchecked against measurements", "r²SCAN": 2.01, "HSE06": 2.07, "PBEsol": 1.85}, {"member": "hydroxylated monoclinic HfO₂(-111), with 2.3 terminal OH and 2.3 bridging OH per nm²", "note": "4f7/2 of surface Hf bonded to 6 O, and to O of the species; its sort is unchecked against measurements", "r²SCAN": -0.01, "HSE06": 0.01, "PBEsol": -0.02}], "agreement": {"margin": 0.1, "all methods": {"on_each_member's_sign": {"agree": 4, "disagree": 0, "too_close_to_tell": 2}, "on_each_pair's_order": {"agree": 13, "disagree": 0, "too_close_to_tell": 2}}, "PBEsol against r²SCAN": {"on_each_member's_sign": {"agree": 4, "disagree": 0, "too_close_to_tell": 2}, "on_each_pair's_order": {"agree": 13, "disagree": 0, "too_close_to_tell": 2}, "mean_difference": -0.015, "mean_absolute_difference_as_percent_of_the_mean_size": 10.2, "mean_absolute_difference_in_changes_between_members_as_percent_of_their_mean_size": 9.8}, "RPBE against r²SCAN": {"on_each_member's_sign": {"agree": 3, "disagree": 0, "too_close_to_tell": 1}, "on_each_pair's_order": {"agree": 5, "disagree": 0, "too_close_to_tell": 1}, "mean_difference": -0.005, "mean_absolute_difference_as_percent_of_the_mean_size": 5.9, "mean_absolute_difference_in_changes_between_members_as_percent_of_their_mean_size": 11.0}, "HSE06 against r²SCAN": {"on_each_member's_sign": {"agree": 1, "disagree": 0, "too_close_to_tell": 1}, "on_each_pair's_order": {"agree": 1, "disagree": 0}, "mean_difference": 0.04, "mean_absolute_difference_as_percent_of_the_mean_size": 4.0, "mean_absolute_difference_in_changes_between_members_as_percent_of_their_mean_size": 2.0}}}, {"quantity": "Hf 4f7/2 binding energy from the clean face's vacuum level, in eV", "methods_and_checks": ["Plane-wave PAW DFT in VASP 6.6.1, as the difference of total energies with and without a core hole, corrected on a surface for the hole's periodic images. Each functional takes the same structure, which r²SCAN+rVV10 in our DFT code relaxed, mostly from a learned potential's proposal. Each element's binding energies are tied to one measured line, so the functionals' agreement on their size shows little, and it's their changes between members that test them. The runs have a frozen core, and on our test molecules r²SCAN's 2p shifts of Al, Si, P and S were on average 6 to 7% larger than all-electron PySCF's, by up to 0.6 eV, and some metals' were off by as large a share or more. A small shift whose initial- and final-state parts nearly cancel can be off by a larger one. A member with unlike atoms of an element gives the sort that its note names. Unless the quantity names an element, that atom can be of another element from one member to the next, as the one that binds comes first. Outside metals each face has its own zero, its vacuum level, so a change of binding energy between faces includes that of their potentials, and spectra wouldn't show it as it stands. Members can differ in their site and coverage, and their own records have the known errors."], "members": [{"member": "β-Si₃N₄(0001) with 6.0 NH₂ and 6.0 NH per nm²", "note": "4f7/2 of Hf in Hf(OtBu)4 (which has no bond to the surface), bonded to 4 O; its sort is unchecked against measurements", "r²SCAN": 20.72, "HSE06": 20.74, "PBEsol": 20.39}, {"member": "hydroxylated α-Al₂O₃(0001), with 15.3 bridging OH per nm²", "note": "4f7/2 of Hf in Hf(OtBu)4, bonded to 4 O, and to O of the surface; its sort is unchecked against measurements", "r²SCAN": 20.59, "HSE06": 20.62, "PBEsol": 20.23}, {"member": "hydroxylated monoclinic HfO₂(-111), with 2.3 terminal OH and 2.3 bridging OH per nm²", "note": "4f7/2 of Hf in Hf(OtBu)4, bonded to 4 O, and to 2 O of the surface; its sort is unchecked against measurements", "r²SCAN": 21.37, "HSE06": 21.38, "PBEsol": 21.0}], "agreement": {"margin": 0.1, "all methods": {"on_each_member's_sign": {"agree": 3, "disagree": 0}, "on_each_pair's_order": {"agree": 3, "disagree": 0}}, "HSE06 against r²SCAN": {"on_each_member's_sign": {"agree": 3, "disagree": 0}, "on_each_pair's_order": {"agree": 3, "disagree": 0}, "mean_difference": 0.02, "mean_absolute_difference_as_percent_of_the_mean_size": 0.1, "mean_absolute_difference_in_changes_between_members_as_percent_of_their_mean_size": 2.6}, "PBEsol against r²SCAN": {"on_each_member's_sign": {"agree": 3, "disagree": 0}, "on_each_pair's_order": {"agree": 3, "disagree": 0}, "mean_difference": -0.353, "mean_absolute_difference_as_percent_of_the_mean_size": 1.7, "mean_absolute_difference_in_changes_between_members_as_percent_of_their_mean_size": 5.1}}}, {"quantity": "O 1s binding energy from the clean face's vacuum level, in eV", "methods_and_checks": ["Plane-wave PAW DFT in VASP 6.6.1, as the difference of total energies with and without a core hole, corrected on a surface for the hole's periodic images. Each functional takes the same structure, which r²SCAN+rVV10 in our DFT code relaxed, mostly from a learned potential's proposal. Each element's binding energies are tied to one measured line, so the functionals' agreement on their size shows little, and it's their changes between members that test them. The runs have a frozen core, and on our test molecules r²SCAN's 2p shifts of Al, Si, P and S were on average 6 to 7% larger than all-electron PySCF's, by up to 0.6 eV, and some metals' were off by as large a share or more. A small shift whose initial- and final-state parts nearly cancel can be off by a larger one. A member with unlike atoms of an element gives the sort that its note names. Unless the quantity names an element, that atom can be of another element from one member to the next, as the one that binds comes first. Outside metals each face has its own zero, its vacuum level, so a change of binding energy between faces includes that of their potentials, and spectra wouldn't show it as it stands. Members can differ in their site and coverage, and their own records have the known errors."], "members": [{"member": "β-Si₃N₄(0001) with 6.0 NH₂ and 6.0 NH per nm²", "note": "1s of O in Hf(OtBu)4 (which has no bond to the surface), bonded to C and Hf; the mean of 3 at 535.64 and 1 at 536.13 in r²SCAN; its sort is unchecked against measurements", "r²SCAN": 535.76, "HSE06": 535.75, "PBEsol": 535.86}, {"member": "hydroxylated α-Al₂O₃(0001), with 15.3 bridging OH per nm²", "note": "1s of O in Hf(OtBu)4, bonded to C and Hf; its sort is unchecked against measurements", "r²SCAN": 534.71, "HSE06": 534.66, "PBEsol": 534.88}, {"member": "hydroxylated monoclinic HfO₂(-111), with 2.3 terminal OH and 2.3 bridging OH per nm²", "note": "1s of O in Hf(OtBu)4, bonded to C and Hf, and to Hf of the surface; its sort is unchecked against measurements", "r²SCAN": 536.02, "HSE06": 536.02, "PBEsol": 536.13}], "agreement": {"margin": 0.1, "all methods": {"on_each_member's_sign": {"agree": 3, "disagree": 0}, "on_each_pair's_order": {"agree": 3, "disagree": 0}}, "HSE06 against r²SCAN": {"on_each_member's_sign": {"agree": 3, "disagree": 0}, "on_each_pair's_order": {"agree": 3, "disagree": 0}, "mean_difference": -0.02, "mean_absolute_difference_as_percent_of_the_mean_size": 0.0, "mean_absolute_difference_in_changes_between_members_as_percent_of_their_mean_size": 3.8}, "PBEsol against r²SCAN": {"on_each_member's_sign": {"agree": 3, "disagree": 0}, "on_each_pair's_order": {"agree": 3, "disagree": 0}, "mean_difference": 0.127, "mean_absolute_difference_as_percent_of_the_mean_size": 0.0, "mean_absolute_difference_in_changes_between_members_as_percent_of_their_mean_size": 5.3}}}, {"quantity": "C 1s binding energy from the clean face's vacuum level, in eV", "methods_and_checks": ["Plane-wave PAW DFT in VASP 6.6.1, as the difference of total energies with and without a core hole, corrected on a surface for the hole's periodic images. Each functional takes the same structure, which r²SCAN+rVV10 in our DFT code relaxed, mostly from a learned potential's proposal. Each element's binding energies are tied to one measured line, so the functionals' agreement on their size shows little, and it's their changes between members that test them. The runs have a frozen core, and on our test molecules r²SCAN's 2p shifts of Al, Si, P and S were on average 6 to 7% larger than all-electron PySCF's, by up to 0.6 eV, and some metals' were off by as large a share or more. A small shift whose initial- and final-state parts nearly cancel can be off by a larger one. A member with unlike atoms of an element gives the sort that its note names. Unless the quantity names an element, that atom can be of another element from one member to the next, as the one that binds comes first. Outside metals each face has its own zero, its vacuum level, so a change of binding energy between faces includes that of their potentials, and spectra wouldn't show it as it stands. Members can differ in their site and coverage, and their own records have the known errors."], "members": [{"member": "β-Si₃N₄(0001) with 6.0 NH₂ and 6.0 NH per nm²", "note": "1s of C in Hf(OtBu)4 (which has no bond to the surface), bonded to O and 3 C; the mean of 3 at 291.08 and 1 at 291.68 in r²SCAN; its sort is unchecked against measurements", "r²SCAN": 291.23, "HSE06": 291.32, "PBEsol": 291.28}, {"member": "hydroxylated α-Al₂O₃(0001), with 15.3 bridging OH per nm²", "note": "1s of C in Hf(OtBu)4, bonded to O and 3 C; its sort is unchecked against measurements", "r²SCAN": 290.42, "HSE06": 290.47, "PBEsol": 290.5}, {"member": "hydroxylated monoclinic HfO₂(-111), with 2.3 terminal OH and 2.3 bridging OH per nm²", "note": "1s of C in Hf(OtBu)4, bonded to O and 3 C; its sort is unchecked against measurements", "r²SCAN": 291.42, "HSE06": 291.51, "PBEsol": 291.47}], "agreement": {"margin": 0.1, "all methods": {"on_each_member's_sign": {"agree": 3, "disagree": 0}, "on_each_pair's_order": {"agree": 3, "disagree": 0}}, "HSE06 against r²SCAN": {"on_each_member's_sign": {"agree": 3, "disagree": 0}, "on_each_pair's_order": {"agree": 3, "disagree": 0}, "mean_difference": 0.0767, "mean_absolute_difference_as_percent_of_the_mean_size": 0.0, "mean_absolute_difference_in_changes_between_members_as_percent_of_their_mean_size": 4.0}, "PBEsol against r²SCAN": {"on_each_member's_sign": {"agree": 3, "disagree": 0}, "on_each_pair's_order": {"agree": 3, "disagree": 0}, "mean_difference": 0.06, "mean_absolute_difference_as_percent_of_the_mean_size": 0.0, "mean_absolute_difference_in_changes_between_members_as_percent_of_their_mean_size": 3.0}}}]}